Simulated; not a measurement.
{"formula": "BaAl(BO3)F2", "space_group": "P-62c", "property": "electronic permittivity and Born charges", "method": {"name": "HSE06 perturbation theory, with the ions held, on the structure from r²SCAN", "program": "dft", "known_error": "In our tests of HSE06 on 19 crystals without moments, the electronic permittivity was typically 2% from the measured one, and at worst 35% too low."}, "notes": ["The indices and the reflectance, at normal incidence, hold well below the gap and above the vibrations, and the polarisability is by Clausius and Mossotti's relation. A single permittivity is a mean over directions, and the single index and the reflectance follow from the mean electronic permittivity. The principal indices are listed lowest first, and the birefringence is their spread.", "Tensors have x along a and y in the plane of a and b, and a Born tensor is that of the atom at its site's listed position, with a row for each direction of the field.", "The structure's stability wasn't tested in HSE06.", "The remaining notes are on the crystal's structure and ground state.", "The gap in r²SCAN is typically 20 to 30% too narrow, by our tests."], "values": {"electronic_permittivity": 2.6, "refractive_index": 1.61, "principal_refractive_indices": [1.589, 1.627, 1.627], "birefringence": 0.038, "reflectance_below_the_gap": 0.055, "electronic_polarisability_Å3_per_formula_unit": 8.06, "electronic_permittivity_tensor": [[2.65, 0, 0], [0, 2.65, 0], [0, 0, 2.52]], "born_charges_e": [{"site": "Ba", "mean": 2.71, "tensor": [[2.65, 0, 0], [0, 2.65, 0], [0, 0, 2.81]]}, {"site": "Al", "mean": 2.86, "tensor": [[2.87, 0.14, 0], [-0.14, 2.87, 0], [0, 0, 2.84]]}, {"site": "B", "mean": 2.13, "tensor": [[2.78, -0.03, 0], [0.03, 2.78, 0], [0, 0, 0.81]]}, {"site": "O", "mean": -1.74, "tensor": [[-1.63, -0.32, 0], [-0.31, -2.36, 0], [0, 0, -1.24]]}, {"site": "F", "mean": -1.23, "tensor": [[-1.16, -0.03, 0], [0.03, -1.16, 0], [0, 0, -1.37]]}]}, "structure": {"cell": {"a": 4.887, "c": 9.372}, "sites": [["Ba", "2a", 0, 0, 0], ["Al", "2c", "1/3", "2/3", 0.25], ["B", "2d", "2/3", "1/3", 0.25], ["O", "6h", 0.3829, 0.0555, 0.25], ["F", "4f", "1/3", "2/3", 0.0538]], "relaxed_in": "r²SCAN", "starting_structure": "a calculated one from the Materials Project"}, "ground_state": {"method": "r²SCAN", "program": "dft", "energy_above_hull_meV_per_atom": 0, "magnetic_order": "none"}, "run_times": {"this_property": ["HSE06 single point (16 atoms, 18 k-points): 12 s on 16 vCPUs (AMD EPYC).", "HSE06 DFPT permittivity and Born charges with their ground state (16 atoms, 18 k-points): 88 s on 16 vCPUs (AMD EPYC).", "Together these used 27 vCPU-minutes."]}}